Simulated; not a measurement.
{"material": "amorphous GeO₂", "defect": "As in place of Ge", "method": "These results are calculated by density functional theory, in the hybrid HSE06 unless a key names another functional. The film is modelled by 6 periodic cells, with no surface, which were chosen from 11 for a low energy and a wide gap. First the learned potential PET-MAD-S 1.6 quenched them from the melt at about 60 K/ps, with springs to keep hot anions from pairing. r²SCAN then aged each by keeping whichever of over 100 local disturbances lowered it, and r²SCAN+rVV10 relaxed it to zero stress. Plain r²SCAN then relaxed its atoms once more. Each site is a random Ge atom of a cell. The film only relaxes about the defect, and isn't melted or annealed with it, so an impurity that was there during growth may be bonded otherwise. Our plane-wave PAW DFT code relaxed each charge at fixed volume and spin, first in r²SCAN (500 eV) from distorted starts and from the neighbouring charges' structures, and then in HSE06 (450 eV) from the best of those, at the k-point (¼, ¼, ¼), with Γ too for the band edges. Spin–orbit coupling and zero-point motion are left out. Charged cells have Kumagai and Oba's correction, and vertical levels that of Gake et al., both in our own code, with the film's dielectric constants from perturbation theory in r²SCAN, at Γ in one to three of its cells.", "known_error": "In our tests, mostly on vacancies, H and main-group guests in oxides and nitrides, a site's thermodynamic level in HSE06 moved by 0.05 eV in VASP at the same structures (root mean square), by 0.2 in a cell four times as large, and by 0.2 with 60% more starts, which moved a mean of six sites by 0.1. Most hardly moved, and a few by 1 eV or more. Those starts moved HSE06's vertical levels by 0.4 eV, and formation energies in both HSE06 and r²SCAN by 0.2, apart from two sites in Si₃N₄. Where we compared them, HSE06's gaps of such cells lay from about 1.5 eV under measured ones (SiO₂ and AlN) to about 1 over (Nb₂O₅), so whether a level near an edge is in a real film's gap isn't settled.", "check_against_measurements": "In HSE06, eleven vertical levels in amorphous oxides were 0.9 eV from measured absorption, photoemission and detrapping energies (root mean square), which misses our bar of 0.6, though an absorption also has the attraction that these leave out. The error in a change was 1.2 eV, against 2.1 for predicting none. HSE06's thermodynamic levels in two silicate glasses failed against redox potentials in melts: under 80% of pairs were in order, and changes were worse than predicting none. A melt compensates each charge and these cells don't, and the errors follow the defect's charge, by about 1 eV for each unit.", "definitions": "A level is the Fermi level at which two relaxed charges are equal in energy, whatever barrier lies between them. A vertical level keeps the atoms of its first charge, and has no attraction between electron and hole. Each method's edges are its own highest filled and lowest empty levels of the same cell with nothing added. They can be tail states, and they and the film's own traps can lie on the miscoordinated atoms that a fast quench leaves. U is the level at which a charge gains an electron less that at which it loses one. It is given only at sites where every carrier is on or beside the defect, and the spin on the As changes in both steps with no bond between anions made or broken, so its mean needn't be the difference of the mean levels. A carrier counts as spread if under about half of it lies in a sphere of 15 atoms' volume. So small a cell can't hold a shallow, hydrogen-like state. A state with no unpaired electron is spin-restricted. Each method has its own state of each charge, which is the lowest that it found, except that one with a spread carrier has to be 0.7 eV lower to count, and one with a carrier trapped elsewhere 0.5 eV. Charges that weren't tried can be lower, as the film itself can trap further carriers. A bond is any contact within 0.45 Å of the covalent radii's sum that no third atom bridges at over 80°. Formation energies have the Fermi level at the method's own valence edge, and exchange atoms with black As and Ge. They leave out what the glass itself gained, where undoing the defect shows a gain. If the As held all the change, its formal valence would be the charge plus 4. An atom's spin or share is that in its Voronoi cell.", "charges_tried": ["+1", "0", "−1"], "site": "2 of 6", "place_angstrom": [10.37, 5.74, 1.64], "bonds_of_the_Ge_that_was_there_in_r2scan": "O at 1.75, O at 1.75, O at 1.76, O at 1.76 Å", "the_host_cells_atoms_by_number_of_bonds_in_r2scan": {"Ge": {"4": 36}, "O": {"2": 72}}, "structure_before_relaxing_made_from_the_r2scan_host": {"lattice_angstrom": [[11.994, -0.055, -0.457], [-0.064, 13.009, -0.021], [-0.457, 0.013, 11.754]], "positions_angstrom": {"Ge1": [7.3, 2.34, 7.74], "Ge2": [1.09, 11.44, 0.11], "Ge3": [5.47, 3.15, 1.85], "Ge4": [3.83, 7.28, 7.82], "Ge5": [9.53, 8.63, 2.75], "Ge6": [8.11, 8.25, 7.25], "Ge7": [3.83, 7.45, 4.79], "Ge8": [6.72, 4.62, 4.1], "Ge9": [0.98, 6.2, 7.11], "Ge10": [3.81, 0.71, 3.23], "Ge11": [1.48, 1.6, 10.77], "Ge12": [1.47, 12.85, 5.11], "Ge13": [7.43, 9.04, 10.18], "Ge14": [3.12, 9.73, 11.31], "Ge15": [3.67, 4.79, 3.41], "Ge16": [11.74, 3.31, 0.39], "Ge17": [9.01, 2.86, 5.45], "Ge18": [10.55, 12.72, -0.31], "Ge19": [7.4, 6.18, 11.47], "Ge20": [8.37, 11.04, 0.94], "Ge21": [4.8, 7.33, 10.65], "Ge22": [1.98, 1.33, 7.74], "Ge23": [4.63, 1.23, 11.28], "Ge24": [10.98, 8.35, 5.73], "Ge25": [3.99, 10.48, 8.29], "Ge26": [5.05, 0.28, 8.36], "Ge27": [9.55, 2.2, 9.81], "Ge28": [11.16, 3.31, 3.51], "Ge29": [7.72, 5.34, 8.5], "Ge30": [1.89, 3.65, 5.6], "Ge31": [5.19, 11.58, 1.57], "Ge32": [1.78, 9.92, 6.02], "Ge33": [0.87, 13.34, 2.28], "Ge34": [10.55, 4.41, 7.74], "Ge35": [6.94, 7.78, 4.35], "O36": [7.86, 2.24, 9.4], "O37": [2.5, 1.13, 2.12], "O38": [5.7, 6.48, 11.89], "O39": [-1.41, 2.97, 9.07], "O40": [10.24, 8.97, 4.3], "O41": [6.8, 4.12, 2.42], "O42": [7.4, 3.29, 4.96], "O43": [4.49, 12.12, 3.08], "O44": [7.03, 4.07, 7.52], "O45": [4.67, 12.85, 0.51], "O46": [6.0, 2.44, 0.37], "O47": [1.86, 9.96, -0.32], "O48": [9.89, 4.22, 6.12], "O49": [8.22, 7.65, 10.91], "O50": [9.85, 2.27, 4.05], "O51": [0.22, 9.52, 6.7], "O52": [3.33, 0.41, 8.34], "O53": [7.82, 8.27, 2.91], "O54": [1.02, 1.81, 9.09], "O55": [7.39, 8.74, 5.74], "O56": [11.37, 11.22, -0.68], "O57": [2.59, 8.61, 5.21], "O58": [0.21, 3.27, 5.37], "O59": [2.58, 3.56, 4.01], "O60": [3.15, 2.06, 10.89], "O61": [9.46, 5.46, 8.6], "O62": [4.46, 10.11, 1.01], "O63": [5.26, 8.08, 3.99], "O64": [5.27, 11.62, 7.91], "O65": [11.98, 2.78, 2.06], "O66": [4.09, 4.27, 1.8], "O67": [0.99, 0.32, 6.7], "O68": [3.06, 6.42, 3.59], "O69": [5.6, 0.65, 9.97], "O70": [11.61, 5.08, 0.57], "O71": [0.65, 2.89, 11.63], "O72": [2.58, 10.77, 7.31], "O73": [4.51, 8.89, 7.85], "O74": [4.41, 6.71, 6.28], "O75": [2.59, 2.71, 6.87], "O76": [0.31, 13.44, 3.92], "O77": [5.04, 4.74, 4.51], "O78": [6.9, 11.31, 1.81], "O79": [9.74, 2.93, 11.39], "O80": [2.06, 7.32, 7.94], "O81": [3.62, 10.73, 9.97], "O82": [7.93, 9.41, 8.55], "O83": [9.83, 8.08, 7.01], "O84": [5.72, 8.79, 10.31], "O85": [9.55, 10.11, 1.82], "O86": [4.5, 6.4, 9.18], "O87": [2.08, 5.3, 6.12], "O88": [3.26, 7.99, 11.12], "O89": [7.21, 6.86, 7.81], "O90": [7.19, 5.08, 10.13], "O91": [11.65, 13.74, 0.64], "O92": [10.46, 4.89, 3.18], "O93": [1.53, 11.14, 4.8], "O94": [1.25, 11.67, 1.85], "O95": [-2.0, 0.58, 10.39], "O96": [11.81, 6.82, 5.54], "O97": [8.61, 1.74, 6.73], "O98": [5.07, 1.9, 3.04], "O99": [8.75, 5.49, 1.02], "O100": [12.15, 5.08, 7.77], "O101": [1.73, 12.87, -0.7], "O102": [9.11, 12.6, 0.67], "O103": [3.1, 0.61, 4.83], "O104": [7.48, 6.12, 4.56], "O105": [7.74, 10.5, 11.05], "O106": [5.89, 1.41, 7.34], "O107": [10.54, 7.45, 1.95], "As108": [10.37, 5.74, 1.64]}}, "gap_in_hse06_ev": 5.3, "gap_in_r2scan_ev": 4.03, "levels": [{"charges": "+1/0", "above_valence_edge_in_hse06_ev": 4.04, "below_conduction_edge_in_hse06_ev": 1.26, "above_valence_edge_in_r2scan_ev": 3.08}, {"charges": "0/−1", "above_valence_edge_in_hse06_ev": 2.69, "below_conduction_edge_in_hse06_ev": 2.61, "above_valence_edge_in_r2scan_ev": 1.73}, {"charges": "+1/−1", "above_valence_edge_in_hse06_ev": 3.37, "below_conduction_edge_in_hse06_ev": 1.94, "above_valence_edge_in_r2scan_ev": 2.4}], "vertical_levels": [{"from_charge": "0", "to_charge": "+1", "above_valence_edge_in_hse06_ev": 1.56, "below_conduction_edge_in_hse06_ev": 3.75}, {"from_charge": "0", "to_charge": "−1", "above_valence_edge_in_hse06_ev": 5.18, "below_conduction_edge_in_hse06_ev": 0.12}, {"from_charge": "−1", "to_charge": "0", "above_valence_edge_in_hse06_ev": 0.84, "below_conduction_edge_in_hse06_ev": 4.47}], "u_by_charge_in_hse06_ev": {"0": -1.35}, "states_in_hse06": [{"charge": "+1", "unpaired_electrons": 0, "lowest_of_the_charges_tried_at_fermi_levels": "below 3.37 eV", "formation_energy_in_r2scan_ev": -0.23, "correction_included_in_hse06_ev": 0.29, "bonds_of_the_added_As": "O at 1.68, O at 1.69, O at 1.69, O at 1.70 Å", "unpaired_electrons_tried_in_either_method": [0], "starts": {"HSE06": 1, "r²SCAN": 8}, "largest_force_ev_per_angstrom": 0.033, "relaxed_positions_of_atoms_that_moved_over_0.15_angstrom": {"O40": [10.35, 8.88, 4.26]}}, {"charge": "0", "unpaired_electrons": 1, "carriers": "on or beside the defect", "formation_energy_in_r2scan_ev": 2.85, "bonds_of_the_added_As": "O at 1.75, O at 1.77, O at 1.82, O at 1.84 Å", "atoms_with_most_spin": [{"atom": "As108", "spin": 0.4}, {"atom": "O70", "spin": 0.18, "from_the_added_atom_angstrom": 1.8, "bonds": "Ge at 1.77, As at 1.84 Å"}, {"atom": "O107", "spin": 0.16, "from_the_added_atom_angstrom": 1.8, "bonds": "Ge at 1.74, As at 1.82 Å"}], "unpaired_electrons_tried_in_either_method": [1], "starts": {"HSE06": 1, "r²SCAN": 12}, "largest_force_ev_per_angstrom": 0.043, "relaxed_positions_of_atoms_that_moved_over_0.15_angstrom": {"Ge5": [9.44, 8.87, 3.0], "Ge6": [8.08, 8.26, 7.4], "Ge8": [6.68, 4.75, 4.05], "Ge13": [7.45, 9.0, 10.32], "Ge17": [8.97, 2.99, 5.35], "Ge24": [10.94, 8.47, 5.92], "Ge27": [9.61, 2.07, 9.7], "Ge28": [11.17, 3.4, 3.38], "Ge35": [6.85, 7.93, 4.46], "O36": [7.93, 2.05, 9.28], "O39": [-1.41, 2.87, 8.93], "O40": [10.13, 9.18, 4.56], "O42": [7.36, 3.48, 4.97], "O50": [9.75, 2.52, 3.87], "O51": [0.2, 9.63, 6.86], "O53": [7.71, 8.61, 3.11], "O55": [7.3, 8.76, 5.93], "O57": [2.49, 8.57, 5.4], "O63": [5.16, 8.2, 4.16], "O70": [11.67, 4.96, 0.39], "O78": [6.91, 11.46, 1.87], "O79": [9.77, 2.8, 11.27], "O82": [7.88, 9.4, 8.69], "O83": [9.8, 8.14, 7.19], "O84": [5.74, 8.72, 10.45], "O85": [9.55, 10.32, 2.05], "O87": [1.95, 5.37, 6.05], "O88": [3.33, 7.93, 11.32], "O90": [7.29, 5.0, 10.22], "O92": [10.73, 5.07, 3.0], "O95": [-1.89, 0.46, 10.31], "O96": [11.75, 6.95, 5.68], "O97": [8.6, 1.78, 6.55], "O99": [8.95, 5.51, 1.07], "O104": [7.42, 6.27, 4.47], "O105": [7.77, 10.42, 11.23], "O107": [10.38, 7.59, 2.29], "As108": [10.61, 5.97, 1.5]}}, {"charge": "−1", "unpaired_electrons": 0, "carriers": "on or beside the defect", "lowest_of_the_charges_tried_at_fermi_levels": "above 3.37 eV", "formation_energy_in_r2scan_ev": 4.57, "correction_included_in_hse06_ev": 0.22, "bonds_of_the_added_As": "O at 1.77, O at 1.81, O at 1.81 Å", "unpaired_electrons_tried_in_either_method": [0, 2], "starts": {"HSE06": 1, "r²SCAN": 28}, "largest_force_ev_per_angstrom": 0.009, "relaxed_positions_of_atoms_that_moved_over_0.15_angstrom": {"Ge2": [1.38, 11.21, 0.07], "Ge4": [3.76, 7.2, 7.94], "Ge5": [8.96, 8.82, 2.75], "Ge7": [3.54, 7.47, 4.93], "Ge8": [6.62, 5.03, 4.03], "Ge9": [0.84, 6.29, 7.25], "Ge11": [1.59, 1.38, 10.71], "Ge12": [1.61, 12.79, 5.09], "Ge13": [7.59, 9.1, 10.18], "Ge14": [3.47, 9.49, 11.39], "Ge16": [11.83, 3.01, 0.34], "Ge17": [8.92, 3.31, 5.45], "Ge18": [10.85, 12.56, -0.5], "Ge19": [7.79, 6.69, 12.1], "Ge20": [8.4, 11.22, 0.77], "Ge21": [5.3, 7.05, 10.64], "Ge24": [10.85, 8.38, 5.52], "Ge27": [9.73, 2.0, 9.67], "Ge28": [11.09, 3.41, 3.35], "Ge29": [7.49, 5.43, 8.73], "Ge30": [1.7, 3.68, 5.6], "Ge32": [1.63, 9.92, 6.19], "Ge33": [1.04, 13.12, 2.23], "Ge34": [10.42, 4.53, 7.92], "Ge35": [6.53, 8.28, 4.49], "O36": [8.04, 1.89, 9.32], "O38": [6.04, 6.87, 12.29], "O40": [10.23, 8.73, 3.94], "O42": [7.39, 4.06, 5.21], "O43": [4.63, 12.17, 3.09], "O44": [6.76, 4.0, 8.04], "O47": [2.18, 9.72, -0.24], "O48": [9.94, 4.49, 6.24], "O49": [8.53, 7.96, 11.08], "O50": [9.59, 2.74, 3.95], "O51": [-0.09, 9.74, 6.48], "O53": [7.38, 9.29, 3.36], "O54": [1.0, 1.6, 9.09], "O55": [6.97, 8.95, 6.03], "O56": [11.65, 11.03, -0.76], "O57": [2.22, 8.46, 5.45], "O58": [0.07, 3.21, 5.24], "O60": [3.22, 1.98, 10.72], "O61": [9.22, 5.24, 8.94], "O62": [4.77, 10.11, 1.04], "O63": [4.82, 8.42, 4.21], "O65": [11.78, 2.52, 2.03], "O68": [2.9, 6.47, 3.62], "O70": [12.0, 4.75, 0.4], "O71": [0.79, 2.6, 11.65], "O72": [2.33, 10.56, 7.65], "O74": [4.18, 6.64, 6.34], "O75": [2.42, 2.71, 6.84], "O76": [0.43, 13.16, 3.85], "O77": [4.95, 4.9, 4.45], "O78": [7.03, 11.8, 1.66], "O79": [9.88, 2.62, 11.29], "O80": [1.99, 7.28, 8.12], "O81": [3.85, 10.59, 10.07], "O82": [8.2, 9.36, 8.57], "O83": [9.62, 8.05, 6.68], "O84": [5.96, 8.58, 10.03], "O85": [9.4, 10.14, 1.7], "O87": [1.83, 5.27, 6.26], "O88": [3.73, 7.8, 11.21], "O89": [7.25, 6.73, 7.6], "O90": [6.86, 5.89, 10.29], "O91": [11.9, 13.51, 0.54], "O92": [10.82, 5.06, 2.84], "O93": [1.92, 11.1, 4.95], "O94": [1.51, 11.48, 1.79], "O95": [-1.62, 0.42, 10.2], "O97": [8.5, 2.06, 6.59], "O99": [9.41, 5.36, 0.46], "O100": [11.92, 5.39, 8.02], "O101": [1.97, 12.65, -0.76], "O102": [9.37, 12.6, 0.4], "O104": [7.16, 6.66, 4.24], "O105": [7.52, 10.66, 10.95], "O107": [8.83, 7.31, 1.95], "As108": [10.95, 5.9, 1.25]}}]}